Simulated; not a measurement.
{"formula": "BaCa6O(AsO4)4", "space_group": "R-3m", "property": "electronic permittivity and Born charges", "method": {"name": "HSE06 perturbation theory, with the ions held, on the structure from r²SCAN", "program": "dft", "known_error": "In our tests of HSE06 on 19 crystals without moments, the electronic permittivity was typically 2% from the measured one, and at worst 35% too low."}, "notes": ["The indices and the reflectance, at normal incidence, hold well below the gap and above the vibrations, and the polarisability is by Clausius and Mossotti's relation. A single permittivity is a mean over directions, and the single index and the reflectance follow from the mean electronic permittivity. The principal indices are listed lowest first, and the birefringence is their spread.", "Tensors have x along a and y in the plane of a and b, and a Born tensor is that of the atom at its site's listed position, with a row for each direction of the field. An element's sites are numbered in the structure's order.", "The structure's stability wasn't tested in HSE06.", "The remaining notes are on the crystal's structure and ground state.", "The gap in r²SCAN is typically 20 to 30% too narrow, by our tests."], "values": {"electronic_permittivity": 2.98, "refractive_index": 1.73, "principal_refractive_indices": [1.723, 1.727, 1.727], "birefringence": 0.004, "reflectance_below_the_gap": 0.071, "electronic_polarisability_Å3_per_formula_unit": 37.3, "electronic_permittivity_tensor": [[2.98, 0, 0], [0, 2.98, 0], [0, 0, 2.97]], "born_charges_e": [{"site": "Ba", "mean": 2.86, "tensor": [[3.06, 0, 0], [0, 3.06, 0], [0, 0, 2.46]]}, {"site": "Ca", "mean": 2.43, "tensor": [[2.52, -0.07, -0.14], [-0.07, 2.44, 0.08], [-0.03, 0.01, 2.33]]}, {"site": "As1", "mean": 3.3, "tensor": [[3.39, 0, 0], [0, 3.39, 0], [0, 0, 3.11]]}, {"site": "As2", "mean": 3.26, "tensor": [[3.06, 0, 0], [0, 3.06, 0], [0, 0, 3.66]]}, {"site": "O1", "mean": -2.34, "tensor": [[-2.3, 0, 0], [0, -2.3, 0], [0, 0, -2.42]]}, {"site": "O2", "mean": -1.71, "tensor": [[-1.47, 0, 0], [0, -1.47, 0], [0, 0, -2.18]]}, {"site": "O3", "mean": -1.9, "tensor": [[-1.44, 0, 0], [0, -1.44, 0], [0, 0, -2.82]]}, {"site": "O4", "mean": -1.72, "tensor": [[-2.0, 0.34, -0.16], [0.34, -1.61, 0.09], [-0.1, 0.06, -1.55]]}, {"site": "O5", "mean": -1.78, "tensor": [[-2.21, 0.4, 0.19], [0.4, -1.75, -0.11], [0.3, -0.17, -1.38]]}]}, "structure": {"cell": {"a": 7.249, "c": 25.952}, "sites": [["Ba", "3a", 0, 0, 0], ["Ca", "18h", 0.1535, 0.8465, 0.4373], ["As", "6c", 0, 0, 0.1343], ["As", "6c", 0, 0, 0.3171], ["O", "3b", 0, 0, 0.5], ["O", "6c", 0, 0, 0.1995], ["O", "6c", 0, 0, 0.383], ["O", "18h", 0.1252, 0.8748, 0.707], ["O", "18h", 0.1277, 0.8723, 0.116]], "relaxed_in": "r²SCAN", "starting_structure": "a guess, made by putting other elements into another crystal's structure, and relaxing or resizing it with learned potentials"}, "ground_state": {"method": "r²SCAN", "program": "dft", "energy_above_hull_meV_per_atom": 0, "magnetic_order": "none"}, "run_times": {"this_property": ["HSE06 single point (28 atoms, 2×2×2 k-mesh): 15 s on 16 vCPUs (AMD EPYC).", "HSE06 DFPT permittivity and Born charges with their ground state (28 atoms, 2×2×2 k-mesh, further k-points of its own for the field's response): 63 s on 16 vCPUs (AMD EPYC).", "Together these used 21 vCPU-minutes."]}}